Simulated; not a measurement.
{"formula": "BaNiO3", "space_group": "P6_3/mmc", "property": "barrier to an ion's migration", "of": {"ion": "O", "charge": -2, "mechanism": "vacancy", "path": "the easiest that leads in all three directions"}, "method": {"name": "r²SCAN+U (U = 2.4 eV on Ni) in a supercell, on paths from nudged elastic bands in the learned potential PET-MAD", "program": "The DFT code, with UPET 0.3.1 and ASE 3.30 for the paths", "known_error": "For doubly charged ions in crystals without moments we have compared only four barriers with measurements, which plain r²SCAN missed by 0.1 to 0.3 eV, three of them too low."}, "notes": ["The barrier is the least energy, above the lowest form of one isolated vacancy, at which the hops that were found join into one network in three directions. The energy to make the vacancy, its binding to other defects, and zero-point motion are left out.", "The supercell has 60 atoms and repeats every 9.6 Å, with the crystal's lattice held. The vacancy is made by removing O²⁻, against a uniform background charge, so no polaron goes with it.", "The potential's own values and the size corrections come from structures that the learned potential PET-MAD relaxed and DFT didn't. The potential was trained on r²SCAN, and has no notion of charge.", "Each energy has its own size correction, for the strain between the defect and its periodic copies, which the potential finds in a cell of 180 atoms. By a sum over point charges, the charge's interaction with its copies makes the barrier too high by about 0.9 eV divided by the static permittivity, which wasn't calculated.", "Fixed settings of the search for hops, unless a run says otherwise: BFGS relaxes the defect's forms to 0.015 eV/Å or for 150 steps, whichever comes first. A band starts with 5 to 9 images between its ends, and has springs of 1 eV/Å² and the improved tangent. FIRE moves it to 0.3 eV/Å or for 25 steps, and then, with its top image climbing and looser limits for the others, to 0.04 eV/Å or for 80 steps. A band that passes a resting place is split there. A top image that hasn't settled is then moved on its own, by BFGS. A hop is given up if its ends relax to other places, if over 0.12 eV/Å is left on its top image, or if an atom jumps over 2.2 Å between images. In a larger cell BFGS relaxes each form and saddle to 0.01 eV/Å or for 110 steps, with a saddle kept from moving along its band. Any band still running 120 minutes into the search is stopped, and so is any relaxation at 180 minutes.", "Fixed settings of DFT's correction of a hop: it takes up to 10 quasi-Newton steps, which start from the potential's force constants and move no atom over 0.2 Å. They end once the next is predicted to change the energy by under 0.02 eV, or 0.06 after the last that is allowed, and that change is added. A saddle whose first forces reach 0.15 eV/Å (rms) is also tested by a step off it.", "The remaining notes are on the crystal's structure and ground state.", "In a compound of low-spin Fe, Co or Ni without moments, the gap in r²SCAN+U can be too wide as well as too narrow."], "caution": "Some of these results are doubtful; see the notes after them.", "structure": {"cell": {"a": 5.65, "c": 4.779}, "sites": [["Ba", "2c", "1/3", "2/3", 0.25], ["Ni", "2a", 0, 0, 0], ["O", "6h", 0.8531, 0.7062, 0.25]], "relaxed_in": "r²SCAN+U (U = 2.4 eV on Ni)", "starting_structure": "a calculated one from the Materials Project"}, "values": {"barrier_in_all_three_directions_eV": 2.22, "hops_calculated_in_DFT": [{"between": "two O sites", "length_Å": 3.16, "direction": "along a", "saddle_above_the_lowest_form_eV": 2.22}], "neighbours_of_the_moving_ion": {"at_the_limiting_saddle": "3 Ba at 2.58 to 2.72 Å and 4 Ni at 3.22 Å", "nearest_other_atom_there": "O at 2.58 Å", "nearest_Ba_there_had_they_not_moved": "2.50 Å", "nearest_Ba_when_it_is_on_its_lattice_site": "4 at 2.83 to 3.01 Å"}, "size_correction_in_the_barrier_eV": -0.03, "by_the_learned_potential_alone": {"barrier_in_all_three_directions_eV": 2.55, "energies_along_the_limiting_hop_without_size_correction_eV": [0.0, 0.8, 2.09, 2.58, 2.15, 0.86, 0.01], "limiting_hop_bows_by_Å": 0.1}}, "ground_state": {"method": "r²SCAN+U", "program": "dft", "energy_above_hull_meV_per_atom": 0, "magnetic_order": "none"}, "notes_on_the_results": {"notes": ["The path also needs 1 other kind of hop, with a lower saddle, which this calculation left to the potential.", "Each supercell was relaxed without spin, and then tried with two unpaired electrons, parallel and opposed, with its net moment held. Such a state was relaxed too if its energy and forces suggested that it would end no more than 0.35 eV higher, and only then were more unpaired electrons tried. In the lowest state that was found, the vacancy at rest has no spin. The limiting saddle has opposed spins, with no net moment and an absolute magnetisation of 3.7 μB, and moments within the spheres of the moving O (0.9 μB) and 4 Ni (up to 0.4 μB). A state with opposed spins is a broken-symmetry one, and isn't a pure singlet. Other states of the spins or orbitals, which weren't searched, could shift the barrier.", "On the potential's vacancy and saddle, r²SCAN+U found forces of 0.55 eV/Å (rms). Relaxing them in r²SCAN+U moved atoms by up to 0.18 Å. That took 2 steps for the vacancy and 3 steps for the saddle.", "The easiest path, which crosses the crystal along c, takes 1.41 eV, by a calculation that rests partly on structures which only the potential relaxed.", "In the supercell the potential has 1.54 eV for the saddle that limits its own easiest path, and on the same structures, with no atom moved, a second potential, PET-OMat, has 1.35 eV.", "The search follows a limited number of forms and hops, and can miss a lower path. Of 5 candidate hops, 3 were followed to a saddle.", "The remaining notes are on the crystal's structure and ground state.", "The crystal's relaxation began in space group P6_3mc with 10 atoms in the primitive cell, and ended within 0.03 Å of the higher symmetry of space group P6_3/mmc."]}, "run_times": {"this_property": ["The learned potential PET-MAD, relaxations and nudged elastic bands for a vacancy's hops (59 atoms, at least 3 paths, minima and saddles relaxed again with 179 atoms): 7.8 min on 16 vCPUs (AMD EPYC).", "The learned potential PET-MAD, finite-difference Hessian to precondition DFT's steps, 2 runs (59 atoms): 50 to 60 s each on 4 vCPUs (AMD EPYC).", "r²SCAN+U single point, 39 runs (59 atoms, 1 k-point, charged cell): from 27 s to 22 min (spin-polarised) on 4 vCPUs, summing to 2.7 h.", "r²SCAN+U single point (59 atoms, 1 k-point, spin-polarised, charged cell): 4.9 min on 16 vCPUs (Intel Xeon).", "Together these used 14 vCPU-hours."]}}